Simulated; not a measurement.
{"formula": "OsSe2", "space_group": "Pa-3", "property": "plasma frequency and Fermi velocity", "method": {"name": "r²SCAN", "program": "The DFT code and BoltzTraP2 26.3.1", "known_error": "In our tests on 28 metals, its plasma frequencies missed the measured ones by 13% in the median and were mostly too high, most of all in the magnets Fe and FeSn, at 1.7 and 2.6 times the measured."}, "caution": "Some of these results are doubtful; see the notes after them.", "structure": {"cell": {"a": 5.976}, "sites": [["Os", "4a", 0, 0, 0], ["Se", "8c", 0.3784, 0.3784, 0.3784]], "relaxed_in": "r²SCAN", "starting_structure": "a measured one from the Crystallography Open Database"}, "values": {"plasma_frequency_eV": null, "rms_fermi_velocity_1e5_m_per_s": null, "resistivity_times_mean_free_path_1e-16_ohm_m2": null}, "ground_state": {"method": "r²SCAN", "program": "dft", "energy_above_hull_meV_per_atom": 0, "magnetic_order": "none"}, "notes_on_the_results": {"notes": ["BoltzTraP2 interpolated the bands from 152 irreducible k-points. The sums over the Fermi surface are at 300 K, without spin–orbit coupling. The plasma frequency is Drude's, unscreened. All electrons are taken to have one mean free path λ, which isn't calculated. Correlations that make electrons heavier are left out. The figures below failed a check, so they are only a guide, and aren't given as values.", "The plasma frequency is 0.31 eV in all directions. The root-mean-square velocity is 2.24 × 10⁵ m/s. On their own k-mesh, these sums have 0.013 states per eV and atom at the Fermi level.", "The resistivity times λ is 1400 × 10⁻¹⁶ Ω m² in all directions. A product of over 999 isn't given as a value, since it is only rough, and the k-mesh's noise can make it far too low.", "With under 0.02 states per eV and atom at the Fermi level the sums are unsure, since the k-meshes may miss or misjudge such small pockets of carriers. The valence and conduction bands overlap by next to nothing, if at all, so the number of carriers depends strongly on the temperature.", "The remaining notes are on the crystal's structure and ground state.", "The ground state's bands, in r²SCAN, touch or overlap only slightly, and that functional can close a real gap.", "Spin–orbit coupling takes the ground state's density of states at the Fermi level from 0.02 to 0.20 per eV per atom."]}, "run_times": {"this_property": ["r²SCAN single point with band energies (12 atoms, 250 k-points, bands at 35 k-points): 19 s on 4 vCPUs (AMD EPYC).", "r²SCAN single point with band energies, 4 runs (12 atoms, 250 k-points): from 9 s (bands at 69 k-points) to 22 s (bands at 320 k-points) on 16 vCPUs (AMD EPYC), summing to 58 s.", "BoltzTraP2, band interpolation and Boltzmann transport, 3 runs (12 atoms, 5 bands): from 2 s (35 irreducible k-points) to 3 s (152 irreducible k-points) on 4 vCPUs (Intel Xeon), summing to 8 s.", "Together these used 17 vCPU-minutes."]}}